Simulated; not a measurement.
{"formula": "YSi3", "space_group": "I4/mmm", "property": "surface energy and work function", "of": {"face": "(1 0 1)", "termination": "half a plane of Si, with Y at 1.02 Å beneath it as cut"}, "method": {"name": "r²SCAN on a slab", "program": "dft", "known_error": "In our r²SCAN tests, work functions were 0.2 eV too low on average and up to 0.7 (37 faces of 16 crystals), and five elements' mean surface energies within 21% of measurement; compounds' are untested."}, "notes": ["The surface stress is rough: in our test on one face of a metal, it went from 0.8 to 1.9 N/m with the mesh and the thickness.", "The cut leaves half of one plane on each side, and a face that ends in a whole plane can have very different values.", "The cut breaks 29.8 Y–Si (2.98 to 3.26 Å) and 8.5 Si–Si (2.56 Å) bonds per nm², for the two new faces together.", "The slab is bare and stoichiometric. A learned potential (PET-OMat) chose its cut and starting positions, from which r²SCAN relaxed it. A reconstruction may have been missed, and no other thickness was tried.", "The remaining notes are on the crystal's structure and ground state.", "A real form can lie above another if it is made at high pressure or temperature. DFT can also misrank two forms, as r²SCAN puts rutile above anatase, and hcp Co above bcc."], "caution": "The crystal's structure or ground state is in some doubt; see the notes after the results.", "values": {"surface_energy_J_per_m2": 0.89, "work_function_eV": 4.06, "tensile_surface_stress_averaged_over_directions_N_per_m": 1.8, "outer_atoms_move_out_from_slab_middle_A": {"Si": -0.02}}, "structure": {"cell": {"a": 7.213, "c": 10.865}, "sites": [["Y", "4d", 0, 0.5, 0.25], ["Y", "4e", 0, 0, 0.1707], ["Si", "8i", 0.3287, 0, 0], ["Si", "16m", 0.187, 0.187, 0.3896]], "relaxed_in": "r²SCAN", "starting_structure": "a calculated one from the Materials Project", "slab": {"atoms": 64, "thickness_A": 12.0, "surface_cell": {"a": 7.45, "b": 12.63, "gamma": 92.1}}}, "ground_state": {"method": "r²SCAN", "program": "dft", "energy_above_hull_meV_per_atom": 161, "magnetic_order": "none"}, "notes_on_the_results": {"notes": ["Another cut of this face gives 0.89 J/m².", "The remaining notes are on the crystal's structure and ground state.", "Another structure of this formula, one built by analogy with a form of YGe₃, in space group Cmcm, lies 19 meV per atom below the crystal."]}, "run_times": {"this_property": ["The learned potential PET-OMat, first guess at the structure, which DFT may not use (16 atoms): 7 s on 4 vCPUs (Intel Xeon).", "The learned potential PET-OMat, screening and relaxations of candidate slabs, 4 runs (at most 112 atoms): from 54 s (1 face) to 2.6 min (12 faces) on 16 vCPUs, summing to 6.3 min.", "r²SCAN relaxation in a fixed cell, 6 runs (cell with vacuum): from 17 s (32 atoms, 25 k-points, 5 steps) to 47 s (64 atoms, 15 k-points, 6 steps) on 16 vCPUs (AMD EPYC), summing to 2.5 min.", "r²SCAN single point, 10 runs: from 17 s (16 atoms, 768 k-points) to 65 s (32 atoms, 440 k-points) on 16 vCPUs (AMD EPYC), summing to 4.9 min.", "Together these used 3.7 vCPU-hours.", "These runs were for 6 cuts of its faces together."]}}